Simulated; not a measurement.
{"formula": "NbOBr2", "space_group": "C2", "property": "band gap", "method": {"name": "HSE06, without phonons or spin–orbit coupling, but for the values that name the coupling", "program": "dft", "known_error": "We have no test on such crystals, and in our tests on other compounds of early transition metals HSE06 was usually wider than the measured gap, mostly an edge of absorption, by 0.4 to 1.0 eV."}, "notes": ["Coordinates of k are in the reciprocal axes of the conventional cell."], "structure": {"cell": {"a": 13.946, "b": 3.874, "c": 7.015, "beta": 105.41}, "sites": [["Nb", "4c", 0.0004, 0, 0.2858], ["O", "4c", 0.001, 0.5308, 0.2789], ["Br", "4c", 0.1323, 0.0418, 0.0688], ["Br", "4c", 0.1557, 0.0362, 0.584]], "relaxed_in": "r²SCAN+rVV10", "starting_structure": "a calculated one from the Materials Project"}, "values": {"band_gap_eV": 1.78, "gap_type": "indirect", "valence_top_at": "zone-boundary point k = (1, 0, 0)", "conduction_bottom_at": "zone-boundary point k = (1, 0, −0.5)", "least_direct_gap_eV": 1.95, "least_direct_gap_at": "zone-boundary point k = (1, 0, −0.5)", "band_gap_with_spin_orbit_eV": 1.78}, "ground_state": {"method": "r²SCAN+rVV10", "program": "dft", "energy_above_hull_meV_per_atom": 0, "band_gap_eV": 1.07, "magnetic_order": "none"}, "notes_on_the_results": {"notes": ["Spin–orbit coupling doesn't change the gap in r²SCAN on this structure, and so is taken not to change HSE06's."]}, "run_times": {"this_property": ["HSE06 single point with band energies (8 atoms, 96 k-points, bands at 5 k-points): 34 s on 16 vCPUs (AMD EPYC).", "r²SCAN single point, 2 runs (8 atoms): 7 s (60 k-points) and 16 s (240 k-points) on 4 vCPUs (AMD EPYC).", "r²SCAN single point with band energies, 2 runs (8 atoms, 60 k-points): 10 s (bands at 27 k-points) and 14 s (bands at 88 k-points) on 4 vCPUs (AMD EPYC).", "r²SCAN+SOC single point with band energies (8 atoms, 60 k-points, with a search for the band edges over many further k-points): 20 s on 16 vCPUs (AMD EPYC).", "Together these used 18 vCPU-minutes.", "Of these, the runs added for a study of the band edges with spin–orbit coupling (methods run: r²SCAN, r²SCAN+SOC) used 8.5 vCPU-minutes.", "A calculation may also rest on runs that weren't added for it."]}}